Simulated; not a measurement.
{"subject": "Segregation of Si in place of Sc to the coincidence interface of Al3Sc(111) with Ru(0001)", "series": ["Guests in place of Sc at the coincidence interface of Al3Sc(111) with Ru(0001), in which the guest changes", "Si in place of Sc at the interfaces of Al3Sc (L12), in which the other material or the faces that meet changes"], "method": "Plane-wave PAW r²SCAN in our DFT code, at a cutoff of 450 eV, with no spin–orbit coupling, zero-point energy or entropy. The periodic cell has 124 sites and one guest for every 0.87 nm² of the interface, 10.0 Å from its images. Its size is fixed, and its second interface, whose atoms are held, is 14.1 Å away across the Al3Sc. The learned potential PET-MAD proposed forms at the interface from 36 starts. r²SCAN relaxed 6 of those forms, mostly the likeliest to be lowest. The perfect crystal, in a cell of 108 sites, was searched likewise. Throughout, the perfect crystal included, the guest replaces one Sc atom. It may prefer another sort of site, which isn't compared here. A guest beside a vacancy wasn't tried, and a large one may lie lower there. Nor was it tried on the sites of the Ru or inside that, where it may lie lower. Relaxations ran to 0.015 eV/Å, looser than the program's default, on 4 k-points with a Gaussian smearing of 0.25 eV. Each energy is a single point on 27 k-points, at a smearing of 0.15 eV, with a search for lower electronic states, extrapolated to no smearing. In those the program solves a few k-points and interpolates to the rest, which isn't its default, and the search's trials take a coarser mesh. The other cells' meshes are about as dense. The other methods are such single points on r²SCAN's lowest structures, scaled to their own volume of Al3Sc: PBEsol (360 eV, lengths × 0.9961) and RPBE (360 eV, lengths × 1.0128). Neighbours are an element's atoms up to 1.25 times as far as its nearest. A segregation energy is a form's energy less that of the guest's lowest form in the perfect crystal, so a negative one means that the interface binds it. Whether the guest would dissolve or precipitate isn't tested.", "known_errors": "In our tests on 6 cases at interfaces, twice the area moved the lowest segregation energy by 0.04 eV on average (8% of the mean size, and at most 0.11 eV), and the change in the work of separation by 0.07 eV on average (8% of the mean size, and at most 0.18 eV). Harder searches on other potentials found a form over 0.05 eV lower, in the bulk or at the interface, in none of 20 random cases, and on the faces in 4 of 20. None of those tests had a compound wire or SiO2. ", "lab_check": "Too few measurements could be compared to pass or fail our segregation energies at interfaces. Against the only one, a loosely measured enthalpy at Al's interface with Al₂O₃, r²SCAN bound the guest too weakly, by 57% of the measured size.", "clean_interface": {"method": "r²SCAN", "surface_cells_of_wire_and_partner": [3, 13], "angle_between_their_shortest_lattice_vectors_deg": 16.1, "wire_strain_percent": 0, "partner_principal_strains_percent": [2.7, 2.7], "wire_thickness_A": 14.1, "partner_thickness_A": 8.5, "wire_atoms_in_a_full_layer": 12, "wire_atoms_added_at_the_interface": 0, "wires_outer_layers": [{"atoms": 12, "spacing_from_the_partners_first_layer_A": 2.17}], "pairs_across_the_interface": {"Al-Ru": {"shortest_A": 2.42, "within_3.2_A": {"pairs_per_nm2": 31.1, "mean_A": 2.71}}, "Sc-Ru": {"shortest_A": 2.45, "within_3.79_A": {"pairs_per_nm2": 15.0, "mean_A": 3.11}}}, "work_of_separation_J_m2": 3.97, "work_of_parting_one_layer_within_the_wire_J_m2": 2.54, "found_by": "learned potentials' searches over translations and the number of the wire's formula units, with the lowest forms relaxed in r²SCAN. The orientation and termination were chosen, and the interface was kept sharp."}, "in_the_perfect_crystal": [{"form": "in place of Sc", "r²SCAN": {"site_without_the_guest": {"neighbours": "12 Al at a mean 2.89 Å", "Voronoi_volume_A3": 17.1}, "guest_to_neighbours_A": {"Al": [2.81, 2.81, 2.82, 2.82, 2.82, 2.82, 2.82, 2.83, 2.83, 2.83, 2.83, 2.83]}, "guest_Voronoi_volume_A3": 15.9, "largest_move_of_the_host_A": 0.07, "guest_Bader_charge_e": -1.07}}], "at_the_interface": [{"form": "in place of Sc, 0.7 Å from the plane", "such_places_per_nm2": 1.15, "r²SCAN": {"site_without_the_guest": {"neighbours": "1 Ru at a mean 2.45 Å and 9 Al at a mean 2.91 Å", "Voronoi_volume_A3": 17.4}, "guest_off_that_site_A": 1.42, "guest_to_neighbours_A": {"Ru": [2.28, 2.48, 2.49], "Al": [2.47, 2.54, 2.62, 2.83, 2.87]}, "guest_Voronoi_volume_A3": 15.2, "largest_move_of_the_host_A": 0.89, "guest_Bader_charge_e": -0.59, "segregation_energy_eV": -1.93}}, {"form": "in place of Sc, 1.2 Å from the plane (the tightest site)", "such_places_per_nm2": 1.15, "r²SCAN": {"site_without_the_guest": {"neighbours": "3 Ru at a mean 2.77 Å and 9 Al at a mean 2.87 Å", "Voronoi_volume_A3": 16.4}, "guest_off_that_site_A": 0.4, "guest_to_neighbours_A": {"Ru": [2.43, 2.44, 2.44], "Al": [2.8, 2.82, 2.83, 2.84, 2.84, 2.85, 2.99, 3.01, 3.01]}, "guest_Voronoi_volume_A3": 14.8, "largest_move_of_the_host_A": 0.19, "guest_Bader_charge_e": -0.26, "segregation_energy_eV": -1.92}}, {"form": "in place of Sc, 1.2 Å from the plane", "such_places_per_nm2": 1.15, "r²SCAN": {"site_without_the_guest": {"neighbours": "3 Ru at a mean 2.78 Å and 9 Al at a mean 2.88 Å", "Voronoi_volume_A3": 16.6}, "guest_off_that_site_A": 0.39, "guest_to_neighbours_A": {"Ru": [2.43, 2.44, 2.44], "Al": [2.83, 2.83, 2.85, 2.87, 2.88, 2.88, 3.0, 3.0, 3.01]}, "guest_Voronoi_volume_A3": 15.1, "largest_move_of_the_host_A": 0.17, "guest_Bader_charge_e": -0.25, "segregation_energy_eV": -1.76}}, {"form": "in place of Sc, 3.0 Å from the plane (the roomiest site)", "such_places_per_nm2": 3.46, "r²SCAN": {"site_without_the_guest": {"neighbours": "12 Al at a mean 2.91 Å", "Voronoi_volume_A3": 17.5}, "guest_off_that_site_A": 0.7, "guest_to_neighbours_A": {"Al": [2.56, 2.61, 2.61, 2.61, 2.66, 2.83, 3.0, 3.11, 3.17], "Sc": [3.31, 3.97, 4.1]}, "guest_Voronoi_volume_A3": 16.8, "largest_move_of_the_host_A": 0.18, "guest_Bader_charge_e": -1.96, "segregation_energy_eV": -0.4}}], "lowest_form": {"segregation_energy_eV": {"r²SCAN": -1.93, "PBEsol": -1.69, "RPBE": -1.66}, "agreement": "The methods agree on the sign. In r²SCAN, PBEsol and RPBE the interface binds the guest. They span 0.27 eV, or 14% of the largest.", "second_code": "On the same structures and the relaxations' k-points, VASP's r²SCAN differs from our DFT code's by +0.006 eV, or 0.3% of the value."}, "cohesion": {"method": "The cell is parted between its two materials by 13 Å of vacuum, with a dipole correction, and relaxed. The change in the work of separation is the guest's energy on the faces less that in its lowest form at the interface (Rice and Wang's measure), so a positive one strengthens it and a negative one embrittles it. This is ideal brittle parting, with no plasticity, and it matters only as far as the guest gathers there. r²SCAN relaxed 5 of the potential's forms on the faces. The two materials stay joined at the cell's second interface.", "lab_check": "This sort missed its lab check, of the sign of a guest's effect on adhesion. With the guest in the lowest form that counted on either face, r²SCAN (in some cases r²SCAN+rVV10) had the right sign in 12 of 13 cases where it lowers a measured adhesion, and in 6 of 11 where it raises one (3 of 11 before we found values on oxides' faces unsound, and stopped counting them). With the guest kept on the wire's face those were 9 of 13 and 9 of 11. Most of the measurements are loose, and a bare face can be far more reactive than a real one.", "doubts": ["Some of these results are doubtful; see the notes after them."], "with_the_guest_on_the_face_of_the_wire": {"form": "in place of Sc, in the outermost plane of the face of Al3Sc", "r²SCAN": {"site_without_the_guest": {"neighbours": "9 Al at a mean 2.88 Å"}, "guest_off_that_site_A": 0.64, "guest_to_neighbours_A": {"Al": [2.53, 2.54, 2.69, 2.71, 2.88, 2.91]}, "largest_move_of_the_host_A": 0.2, "guest_Bader_charge_e": -1.8, "change_in_work_function_eV": -0.08}}, "with_the_guest_on_the_face_of_the_other_material": {"form": "1.6 Å beyond the outermost plane of the face of Ru, with one Sc site left empty on the other face", "r²SCAN": {"site_without_the_guest": {"neighbours": "9 Al at a mean 2.88 Å"}, "guest_to_neighbours_A": {"Ru": [2.33, 2.33, 2.34]}, "largest_move_of_the_host_A": 0.17, "guest_Bader_charge_e": 0.57, "change_in_work_function_eV": 0.06, "segregation_energy_eV": -2.09}, "change_in_work_of_separation_eV_per_guest": {"r²SCAN": -0.16, "PBEsol": -0.04, "RPBE": 0.07}}, "notes_on_the_results": {"doubts": ["The clean Al3Sc parts more easily within itself, so this isn't where the joint would break, and its own atoms may also gain by staying on the other face."]}}, "structure": {"about": "The lowest form at the interface, relaxed in r²SCAN, in Å, from the guest outwards. The interface is normal to z.", "cell": [[8.669, 5.005, 0.0], [-8.669, 5.005, 0.0], [0.0, 0.0, 22.54]], "atoms": "Si 0.00 0.00 0.00; Ru -0.40 -1.46 1.70; Al 1.71 1.76 -0.29; Ru -0.95 1.40 1.81; Ru 1.65 0.50 1.79; Al -2.18 1.28 -0.26; Al -0.17 0.45 -2.57; Al 2.70 -0.81 -0.32; Al -2.46 -1.41 -0.39; Ru -3.07 -0.48 1.77; Al 1.29 -1.94 -2.75; Ru 2.35 -2.17 1.73; Al 1.32 -3.38 -0.36; Al -1.52 -2.03 -2.83; Ru 0.10 0.18 3.87; Ru 1.05 3.29 1.77; Al -0.10 3.88 -0.33; Al -1.29 -3.77 -0.37; Sc 2.79 0.57 -2.83; Sc -3.09 0.48 -2.81; Al 1.34 3.03 -2.76; Al -1.59 2.94 -2.75; Ru -2.45 -3.22 1.70; Ru 0.30 -4.07 1.78; Ru -3.60 2.18 1.79; Ru -1.92 -1.70 3.82; Ru 0.79 -2.49 3.84; Ru 4.30 -0.18 1.75; Al 4.44 1.42 -0.35; Ru -2.52 1.00 3.86; Ru 3.59 2.51 1.75; Ru 2.79 -0.60 3.86; Ru 2.09 2.12 3.86; Ru -0.55 2.96 3.87; Al -4.78 1.65 -0.31; Al 1.27 -0.36 -5.15; Sc -0.12 -4.54 -2.84; Al 4.16 -1.96 -2.82; Al -1.62 -0.37 -5.16; Sc -0.16 2.12 -5.11; Al -4.40 -2.02 -2.86; Sc -5.60 -0.98 -0.51; Sc 5.62 -1.09 -0.50; Al -0.16 -2.88 -5.19; Ru -5.69 0.28 1.76; Ru -4.56 -0.94 3.83; Ru -0.33 -1.33 5.91; Ru -0.97 1.43 5.93; Ru 1.67 0.59 5.92; Al 2.72 2.14 -5.18; Ru 4.75 1.36 3.85; Al 5.67 0.51 -2.85; Al -3.06 2.12 -5.18; Sc 2.72 -2.86 -5.18; Al -5.93 0.57 -2.81; Ru -2.97 -0.54 5.92; Al 4.16 -0.36 -5.20; Sc -3.05 -2.88 -5.20; Ru -5.18 1.76 3.86; Ru 2.38 -2.11 5.93; Ru 5.46 -1.29 3.87; Ru 1.01 3.34 5.90; Al -4.49 -0.36 -5.20; Ru 0.34 -3.98 5.91; Ru -2.37 -3.24 5.92; Ru -3.62 2.17 5.93; Ru 7.04 -0.92 1.75; Ru 4.34 -0.17 5.93; Ru 3.66 2.51 5.89; Sc -0.21 -1.23 -7.54; Al 1.24 1.27 -7.53; Al -1.65 1.27 -7.54; Ru 0.11 0.24 8.00; Al 2.68 -1.22 -7.55; Ru -5.61 0.22 5.89; Ru -7.21 -0.15 3.85; Al -3.09 -1.21 -7.54; Ru 7.41 0.63 3.84; Ru -1.84 -1.71 8.00; Ru 0.83 -2.43 8.00; Ru -2.46 0.99 8.00; Al -0.21 3.77 -7.55; Ru 2.03 2.17 7.94; Ru 2.76 -0.58 8.00; Al 1.23 -3.74 -7.54; Al -1.64 -3.74 -7.56; Ru -0.48 3.10 8.04; Al 4.13 1.27 -7.56; Al 7.06 -0.38 -5.19; Al -4.54 1.27 -7.56; Al -7.40 -0.37 -5.19; Ru -4.47 -1.01 7.94; Ru 7.00 -0.89 5.93; Ru 4.65 1.36 8.04; Sc 5.57 -1.24 -7.57; Ru -5.08 1.66 8.04; Sc -5.99 -1.23 -7.55; Ru 5.48 -1.30 8.07; Al -0.23 0.39 -9.90; Al 1.18 -2.08 -9.90; Al 1.22 -0.50 10.10; Al -1.76 -0.38 10.10; Al -1.67 -2.07 -9.93; Sc 2.66 0.40 -9.92; Al 1.22 2.90 -9.91; Sc -3.12 0.43 -9.93; Sc -0.24 1.93 10.30; Al -1.69 2.91 -9.94; Al -0.37 -3.02 10.10; Ru -7.13 -0.05 7.94; Al 2.75 2.04 10.25; Al -3.29 2.07 10.11; Al 4.11 -0.39 10.11; Sc -0.26 -4.60 -9.93; Ru 7.46 0.70 8.00; Al 4.09 -2.09 -9.95; Sc 2.46 -2.96 10.30; Al -4.58 -2.06 -9.91; Sc -3.12 -2.86 10.30; Al -4.72 -0.32 10.25; Al 5.54 0.40 -9.94; Al -6.04 0.40 -9.90; Al 6.94 -0.57 10.11; Al -7.60 -0.61 10.25"}, "run_times": ["relaxations with the learned potential PET-MAD, which propose the guest's sites, 3 runs (108 to 124 atoms): 98 to 183 s each on 16 vCPUs (AMD EPYC, Intel Xeon).", "r²SCAN relaxation in our DFT code, 19 runs (108 to 124 atoms): 72 to 998 s each on 8 vCPUs (AMD EPYC, AMD EPYC 9755, Intel Xeon).", "r²SCAN single point, with a search for lower electronic states, in our DFT code, 2 runs (108 atoms): 221 to 784 s each on 8 vCPUs (AMD EPYC, Intel Xeon).", "PBEsol stresses of the perfect crystal, for its lattice, in our DFT code (4 atoms): 5 s on 16 vCPUs (AMD EPYC).", "PBEsol single point, with a search for lower electronic states, in our DFT code, 2 runs (108 atoms): 75 to 82 s each on 8 vCPUs (AMD EPYC).", "RPBE stresses of the perfect crystal, for its lattice, in our DFT code (4 atoms): 5 s on 16 vCPUs (AMD EPYC).", "RPBE single point, with a search for lower electronic states, in our DFT code, 2 runs (108 atoms): 100 to 239 s each on 8 vCPUs (AMD EPYC, Intel Xeon).", "r²SCAN single point, with a search for lower electronic states, in our DFT code, 5 runs (124 atoms): 451 to 1,095 s each on 16 vCPUs (AMD EPYC, Intel Xeon).", "PBEsol single point, with a search for lower electronic states, in our DFT code, 2 runs (124 atoms): 132 to 360 s each on 16 vCPUs (AMD EPYC, Intel Xeon).", "RPBE single point, with a search for lower electronic states, in our DFT code, 2 runs (124 atoms): 187 to 222 s each on 16 vCPUs (AMD EPYC).", "r²SCAN single point, with a search for lower electronic states, in our DFT code (124 atoms): 45 s on one H200.", "r²SCAN single point, with a search for lower electronic states, in our DFT code, 2 runs (124 atoms): 45 to 47 s each on one H100.", "PBEsol single point, with a search for lower electronic states, in our DFT code, 2 runs (124 atoms): 21 to 27 s each on one H100.", "PBEsol single point, with a search for lower electronic states, in our DFT code (124 atoms): 22 s on one H200.", "RPBE single point, with a search for lower electronic states, in our DFT code, 2 runs (124 atoms): 21 to 29 s each on one H100.", "RPBE single point, with a search for lower electronic states, in our DFT code (124 atoms): 21 s on one H200."]}